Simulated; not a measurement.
{"formula": "Nb3Te0.25Bi0.75", "space_group": "Pm-3n", "property": "random alloy", "of": {"alloy": "Nb3Te1-xBix", "x": 0.75}, "method": {"name": "r²SCAN on a special quasirandom cell of 64 atoms, at 0 K and without the entropy of mixing", "program": "The DFT code, and icet 4.0 for the arrangement", "known_error": "We have no test on such alloys, and in our tests on six alloys of two metals, the mixing energy missed the measured or fitted one by 17 meV per atom on average, and by 48 in Cu–Au."}, "notes": ["Neither end member was found to have moments, and the cell was calculated without spin.", "The cell holds only 4 Te atoms, so it is a rough stand-in for a random alloy.", "The distances are means over each shared site's 12 nearest atoms.", "The formation energy is relative to bcc Nb, rhombohedral Bi and trigonal Te.", "Our list of phases has no other structure of this formula, so none was compared."], "values": {"mixing_energy_meV_per_atom": -5.1, "interaction_parameter_eV_per_shared_site": -0.11, "formation_energy_eV_per_atom": -0.098, "density_g_per_cm3": 10.24, "volume_Å3_per_atom": 18.94, "volume_above_vegards_law_percent": -0.1, "mean_nearest_neighbour_distances_Å": {"Nb–Te": 2.96, "Nb–Bi": 2.99}}, "structure": {"cell": {"a": 5.331}, "sites": [["Nb", "6c", 0.25, 0, 0.5], [{"Te": 0.25, "Bi": 0.75}, "2a", 0, 0, 0]], "relaxed_in": "r²SCAN", "starting_structure": "one between the relaxed Nb3Te and Nb3Bi, both begun in the structure of Nb3Te, which is a measured one from the Crystallography Open Database"}, "ground_state": {"method": "r²SCAN", "program": "dft", "energy_above_hull_meV_per_atom": 2}, "notes_on_the_results": {"notes": ["Among measured and predicted phases the hull is of Nb3Bi (Pm-3n), Nb5Te4 (I4/m) and Nb, and lies 7 meV per atom below the end members in this structure, from which the mixing energy is taken.", "The mixing energy takes the end members on the cell's own k-points, and would be −5.5 meV per atom with them on their usual meshes. In our tests on small cells of metals, the k-points left errors of up to 4 meV per atom in the mixing energy.", "The structure is the supercell's average, in Nb3Te's symmetry, and the atoms lie up to 0.04 Å from its sites. A learned potential took the relaxation's first steps, and DFT finished it."]}, "run_times": {"this_property": ["The learned potential PET-MAD, first guess at the structure, which DFT may not use, 2 runs (8 atoms): 11 to 14 s each on 4 vCPUs.", "r²SCAN single point, 12 runs (8 atoms): from 3 s (256 k-points, light settings) to 47 s (768 k-points) on 4 vCPUs, summing to 3.5 min.", "r²SCAN single point (64 atoms, 96 k-points): 13 min on 16 vCPUs (AMD EPYC).", "r²SCAN relaxation, 2 runs (8 atoms, 256 k-points, 4 steps): 14 to 29 s each on 4 vCPUs (AMD EPYC).", "r²SCAN relaxation (64 atoms, 36 k-points, 4 steps): 12 min on 16 vCPUs (AMD EPYC).", "r²SCAN single point with band energies, 3 runs (8 atoms, 500 k-points): from 8 s to 20 s (both of those: bands at 68 k-points) on 4 vCPUs, summing to 44 s.", "r²SCAN single point with density of states (8 atoms, 128 k-points, 1,024-point k-mesh for the density of states): 6 s on 4 vCPUs (AMD EPYC).", "r²SCAN+SOC single point with density of states (8 atoms, 128 k-points, 1,024-point k-mesh for the density of states): 98 s on 4 vCPUs (Intel Xeon 6975P-C).", "The learned potential PET-MAD, relaxations of the shaken end members, with the choice of their supercell (64 atoms): 40 s on 4 vCPUs (AMD EPYC).", "icet and the learned potential PET-MAD, search for a special quasirandom structure, and its relaxation to start DFT from (64 atoms): 34 s on 4 vCPUs (AMD EPYC).", "Together these used 7.2 vCPU-hours.", "Of these, the runs added for a random alloy's supercell used 7.1 vCPU-hours.", "Its runs, timed or not, include those on its pure end members."]}}